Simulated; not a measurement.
{"fragment": "SiHF3", "formula": "SiHF3", "face": "NiSi₂(111)", "about": "Part of a network of reactions for the thermal atomic layer deposition of NiSi2 on itself. The slab was cut from the crystal at rev-vdW-DF2's lattice (a = 5.437 Å), and is 10.9 Å thick, with its lowest 50% of atoms held and Si outermost. In rev-vdW-DF2 it had the lowest surface energy of 18 endings of 9 low-index faces that aren't polar, each in its smallest cell, at chemical potentials midway between those of the film's equilibria with its two neighbouring solids. In rev-vdW-DF2's tests of this slab with Cl, CO and an adatom, a finer k-mesh than the energies' moved an energy of adsorption by up to 0.02 eV (2.5%), a wider cell (where the site was the same) by 0.009 eV (1.1%), and more held layers by 0.01 eV (1.2%), where the percentages are of those energies' mean size.", "method": "Plane-wave PAW DFT. rev-vdW-DF2 made the structures and vibrations, from starts that learned potentials proposed, and r²SCAN+rVV10, optB88-vdW and RPBE are single points on those structures. optB88-vdW is close kin to rev-vdW-DF2, so their agreement shows little, and RPBE has no dispersion, so it binds large fragments too weakly. A star marks what is adsorbed. Each fragment is alone in its cell on a clean face, where a film that grows is crowded and rough. Energies are electronic, with no zero-point energy unless they say so. The slab is Ni36Si72, with its lowest 54 atoms held, in a cell of 1.15 nm² by 30 Å, with a dipole correction. Its k-mesh is 2×2 shifted for structures and 3×3 shifted for energies, which are extrapolated from a Gaussian smearing of 0.2 eV. Each energy had a search for lower electronic states. rev-vdW-DF2's also tested for a magnet, and the other methods have spin only where it found one. Free molecules and solids were relaxed in rev-vdW-DF2 too, in cells and meshes of their own, and each method has one cutoff for them and the slab. Atoms count as bonded within 1.22 times the sum of their covalent radii plus 0.1 Å, and hollows of different stacking aren't told apart. Wavenumbers are with the slab held still, so by the reduced mass the stretch of a bond to one of its atoms is too low, by up to about half where that atom is much the lighter.", "search": "The learned potential PET-MAD relaxed 112 starts, which were made by bringing the free molecule down onto the face, so a form that lies behind a barrier isn't among them. It then tried 64 changes to the lowest. Another learned potential relaxed 144 more starts. DFT relaxed 5 of the proposed structures.", "known_errors": ["Against 9 binding energies of H, O and small molecules on Ru, Rh and Ir, derived from measurements, the mean absolute error was 0.33 eV (29% of the mean size) in rev-vdW-DF2, 0.49 (43%) in r²SCAN+rVV10, 0.33 (29%) in optB88-vdW and 0.29 (25%) in RPBE. In rev-vdW-DF2, all of them were too strong. RPBE's error is mostly that of NH₃ and two alkanes, which it binds too weakly or not at all. In rev-vdW-DF2, 7 differences between them of over 0.2 eV (0.61 on average) were 25% off, and 100% had the right sign. So rev-vdW-DF2 missed our pass mark (0.2 eV and 25%, with differences under 50% off and 85% right in sign). Trends between faces are barely tested. No measured case had a halogen, a precursor or a large ligand, or was on Mo or a compound.", "A random 75 early fragments were searched again, about three times as hard and from another seed. In rev-vdW-DF2 that found a state over 0.1 eV lower (3% of a mean formation energy) in 6 of them, by at most 0.8 eV. The larger ones among them had had about 50 to 65 starts on PET-MAD, where later ones have 112."], "adsorption_energy_eV": {"reaction": "SiHF3(g) → SiHF3*", "rev-vdW-DF2": -0.2, "r²SCAN+rVV10": -0.23, "optB88-vdW": -0.27, "RPBE": 0.08, "range": "0.35 eV, 179% of their mean size (0.07 eV without RPBE)", "signs": "differ, but only by RPBE's"}, "formation_energy_eV": {"reaction": "3 HF(g) + SiH4(g) → SiHF3* + 3 H2(g)", "rev-vdW-DF2": -4.11, "r²SCAN+rVV10": -4.38, "optB88-vdW": -4.33, "RPBE": -3.44, "range": "0.94 eV, 23% of their mean size (0.27 eV without RPBE)", "signs": "agree"}, "desorption": {"about": "Whole, by detailed balance with an ideal gas, assuming that every collision sticks with no barrier, on 15 sites a nm². It may react sooner. The adsorbate's atoms vibrate harmonically on a rigid slab, with imaginary modes and those under 50 cm⁻¹ raised to that, which understates the entropy of what is loosely bound.", "°C": [200, 300, 400], "rev-vdW-DF2_zero_point_change_on_adsorbing_eV": 0.02, "free_energy_of_adsorption_at_10_Pa_eV": {"rev-vdW-DF2": [0.9, 1.11, 1.32], "r²SCAN+rVV10": [0.87, 1.08, 1.29], "optB88-vdW": [0.83, 1.04, 1.25]}, "log10_rate_constant_per_s": {"rev-vdW-DF2": [13.5, 13.7, 13.8], "r²SCAN+rVV10": [13.2, 13.4, 13.5], "optB88-vdW": [12.8, 13.1, 13.3], "range": [0.7, 0.6, 0.5]}, "unbound_at_this_structure_or_too_weakly_bound_for_a_rate_in": ["RPBE"]}, "in_rev-vdW-DF2": {"bonded": "no bond to the slab", "bonds_to_the_slab_Å": "none, and the nearest contact is 3.59 Å", "own_bonds_Å": {"F1–Si2": 1.59, "Si2–H3": 1.47, "Si2–F4": 1.59, "Si2–F5": 1.58}, "bader_charge_e": -0.05, "bader_charges_e": {"F1": -0.85, "Si2": 3.15, "H3": -0.65, "F4": -0.85, "F5": -0.84}, "work_function_eV": {"clean": 4.74, "with_it": 4.9}, "largest_move_of_a_slab_atom_Å": 0.01, "wavenumbers_cm-1": "13 14 28 37 42 49 287 290 396 796 802 808 939 950 2285", "structure_Å": "F1 0.00 0.00 3.10; Si2 0.06 1.51 3.57; H3 1.24 2.20 3.03; F4 -1.28 2.23 3.11; F5 0.09 1.53 5.16"}, "run_times": ["a search for a fragment's poses with the learned potential PET-MAD (113 atoms): 664 s on 16 vCPUs (AMD EPYC).", "relaxations with a learned potential, and not DFT (113 atoms): 9 s on one shared H100.", "rev-vdW-DF2 relaxation of a slab, 6 runs (108 to 113 atoms): 33 to 236 s each on 16 vCPUs (AMD EPYC, Intel Xeon).", "rev-vdW-DF2 single point on a slab, with a search for lower electronic states, 3 runs (108 to 113 atoms): 26 to 335 s each on 16 vCPUs (AMD EPYC).", "r²SCAN+rVV10 single point on a slab, with a search for lower electronic states, 2 runs (108 to 113 atoms): 154 to 265 s each on 16 vCPUs (AMD EPYC).", "optB88-vdW single point on a slab, with a search for lower electronic states, 2 runs (108 to 113 atoms): 47 to 86 s each on 16 vCPUs (AMD EPYC, Intel Xeon).", "RPBE single point on a slab, with a search for lower electronic states, 2 runs (108 to 113 atoms): 34 to 40 s each on 16 vCPUs (AMD EPYC).", "rev-vdW-DF2 force constants of an adsorbate by finite differences in the DFT code (113 atoms): 633 s on 16 vCPUs (AMD EPYC)."]}